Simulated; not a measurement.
{"formula": "Rh2S3", "space_group": "Pbcn", "property": "relaxed structure and ground state", "method": {"name": "rVV10", "program": "VASP 6.6.1", "in_general": "The crystal is relaxed with density functional theory in VASP, a plane-wave PAW code, using rVV10, a nonlocal van der Waals functional, with spin. DFT starts from a learned potential's guess (PET-MAD or PET-OMat) where that lies near the starting structure, and from the starting structure too where the guess goes far. A few collinear magnetic orders are tried wherever a moment survives, and the relaxation keeps the starting symmetry unless such an order lowers it. All this is at 0 K, for perfectly ordered crystals, without zero-point energy, spin–orbit coupling or a Hubbard U. VASP gives the energies, forces and stresses, and our own optimiser moves the atoms and the cell, with the stress corrected for the finite cutoff."}, "values": {"volume_Å3_per_atom": 16.47, "density_g_per_cm3": 6.09, "formation_energy_eV_per_atom": -0.519, "band_gap_eV": 0.18, "least_direct_gap_eV": 0.18, "magnetic_order": "none"}, "structure": {"cell": {"a": 8.638, "b": 6.101, "c": 6.252}, "sites": [["Rh", "8d", 0.1069, 0.2484, 0.0324], ["S", "4c", 0, 0.5481, 0.25], ["S", "8d", 0.1516, 0.1093, 0.3936]], "relaxed_in": "rVV10", "starting_structure": "a measured one from the Crystallography Open Database", "before_relaxation": {"space_group": "Pbcn", "cell": {"a": 8.462, "b": 5.985, "c": 6.138}, "sites": [["Rh", "8d", 0.1065, 0.2483, 0.0338], ["S", "4c", 0, 0.5475, 0.25], ["S", "8d", 0.1518, 0.1094, 0.393]]}}, "measured": ["Measured at an unlisted temperature: a = 8.462 Å, b = 5.985 Å and c = 6.138 Å (Parthé et al., Acta Crystallographica, 1967; COD 9007492). The relaxed volume is 6.0% larger. In the measured cell, the relaxed fractional coordinates put every atom within 0.01 Å of its measured place."], "notes_on_the_results": {"notes": ["Relaxed Rh₂S₃: space group Pbcn, 20 atoms in the primitive cell, 16.47 Å³ per atom, 6.09 g/cm³", "Neighbours: Rh has 6 S at 2.35 to 2.46 Å [RhS₆ octahedron, angles 79 to 109°]. S1 has 4 Rh (2 at 2.35 and 2 at 2.46 Å). S2 has 4 Rh at 2.38 to 2.44 Å. The shortest Rh–Rh distance is 3.29 Å.", "Formation energy: −0.519 eV per atom, from fcc Rh (space group Fm-3m) and orthorhombic S₈ (space group Fddd).", "Magnetism: no moments survive from a start with parallel spins.", "Band gap (rVV10): 0.18 eV, direct, at Γ."]}, "run_times": {"this_calculation": ["VASP, rVV10 single point, 3 runs (20 atoms): from 1.8 min (72 k-points) to 2.1 min (64 k-points) on 32 vCPUs, summing to 5.9 min.", "The learned potential PET-OMat, finite-difference Hessian to precondition DFT's relaxation (20 atoms): 9 s on 4 vCPUs (Intel Xeon).", "VASP, rVV10 relaxation (20 atoms, 36 k-points, 4 steps): 4.5 min on 32 vCPUs (AMD EPYC).", "VASP, rVV10 single point with band energies (20 atoms, 72 k-points, bands at 106 k-points): 3.5 min on 32 vCPUs (Intel Xeon).", "Together these used 7.4 vCPU-hours."]}}